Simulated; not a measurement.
{"formula": "Au2InSnBi", "space_group": "C2/m", "property": "plasma frequency and Fermi velocity", "method": {"name": "r²SCAN+rVV10", "program": "The DFT code and BoltzTraP2 26.3.1", "known_error": "In our tests on 28 metals, its plasma frequencies missed the measured ones by 13% in the median and were mostly too high, most of all in the magnets Fe and FeSn, at 1.7 and 2.6 times the measured."}, "notes": ["BoltzTraP2 interpolated the bands from 5212 irreducible k-points. The sums over the Fermi surface are at 300 K, without spin–orbit coupling. The plasma frequency is Drude's, unscreened. All electrons are taken to have one mean free path λ, which isn't calculated. Correlations that make electrons heavier are left out."], "values": {"plasma_frequency_eV": 5.37, "rms_fermi_velocity_1e5_m_per_s": 8.41, "resistivity_times_mean_free_path_1e-16_ohm_m2": 15.4, "lowest_plasma_frequency_eV": 4.45, "highest_plasma_frequency_eV": 6.15, "resistivity_times_mean_free_path_along_best_axis_1e-16_ohm_m2": 12.4, "resistivity_times_mean_free_path_along_worst_axis_1e-16_ohm_m2": 20.8}, "structure": {"cell": {"a": 13.769, "b": 4.435, "c": 10.366, "beta": 128.35}, "sites": [["Au", "4i", 0.0915, 0, 0.2917], ["Au", "4i", 0.2193, 0, 0.8693], ["In", "4i", 0.1273, 0, 0.0477], ["Sn", "4i", 0.2594, 0, 0.6395], ["Bi", "4i", 0.4637, 0, 0.3211]], "relaxed_in": "r²SCAN+rVV10", "starting_structure": "a calculated one from the Alexandria database"}, "ground_state": {"method": "r²SCAN+rVV10", "program": "dft", "energy_above_hull_meV_per_atom": 76, "magnetic_order": "none"}, "notes_on_the_results": {"notes": ["The plasma frequency is 6.15 eV at 14° from the normal to the ab plane, 5.37 along b and 4.45 at 14° from a, with a root mean square of 5.37. On their own k-mesh, these sums have 0.39 states per eV and atom at the Fermi level.", "The resistivity times λ is 12.4 × 10⁻¹⁶ Ω m² at 17° from the normal to the ab plane, 15.3 along b and 20.8 at 17° from a, with a harmonic mean of 15.4."]}, "run_times": {"this_property": ["r²SCAN+rVV10 single point with band energies, 14 runs (10 atoms, 180 k-points): from 13 s (bands at 104 k-points) to 43 s (bands at 1,042 k-points) on 16 vCPUs (AMD EPYC), summing to 7.2 min.", "BoltzTraP2, band interpolation and Boltzmann transport, 4 runs (10 atoms, 6 bands): from 7 s (104 irreducible k-points) to 26 s (1,721 irreducible k-points) on 4 vCPUs (AMD EPYC), summing to 53 s.", "BoltzTraP2, band interpolation and Boltzmann transport (10 atoms, 6 bands, 5,212 irreducible k-points): 1.7 min on 32 vCPUs (AMD EPYC).", "Together these used 2.9 vCPU-hours."]}}